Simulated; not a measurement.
{"formula": "Zr2Al3", "space_group": "Fdd2", "property": "phonon-limited electrical resistivity", "method": {"name": "Harmonic phonons and their coupling to the electrons by linear response in r²SCAN, without spin–orbit coupling, and then the Boltzmann equation, whose result our own script scales to the converged plasma energy", "program": "dft", "known_error": "In our tests it gave 0.35 to 1.6 times the measured resistivities of 37 compounds, and typically 0.85 times."}, "notes": ["The mesh of phonons stands for a supercell 11 Å wide. The electrons' smearing of 0.4 eV, with which the phonons were calculated, can hide a weak charge-density wave. For the sums over the Fermi surface, the phonons and their coupling were interpolated onto a much denser mesh.", "The resistivity that is given without an axis is the inverse of the conductivity's mean over directions, the mean free path is a mean too, and the plasma energy a root mean square.", "In our tests on 20 superconductors, λ in r²SCAN was typically 1.5 times the value inferred from experiment."], "caution": "Some of these results are doubtful; see the notes after them.", "structure": {"cell": {"a": 9.59, "b": 13.942, "c": 5.569}, "sites": [["Zr", "16b", 0.0688, 0.1973, 0], ["Al", "8a", 0, 0, 0.1404], ["Al", "16b", 0.069, 0.1156, 0.5076]], "relaxed_in": "r²SCAN", "starting_structure": "a calculated one from the Materials Project"}, "values": {"resistivity_300K_microohm_cm": 36, "resistivity_by_axis_300K_microohm_cm": {"a": 39, "b": 58, "c": 24}, "resistivity_rise_300K_percent_per_K": 0.38, "resistivity_77K_microohm_cm": 4.8, "resistivity_of_8nm_wire_along_best_of_three_axes_300K_microohm_cm": 38, "current_weighted_mean_free_path_300K_nm": 6.0, "drude_lifetime_300K_fs": 14, "electronic_thermal_conductivity_by_wiedemann_franz_300K_W_per_m_K": 21, "plasma_energy_eV": 3.2, "plasma_energy_by_axis_eV": {"a": 3.0, "b": 2.5, "c": 3.9}, "root_mean_square_fermi_speed_1e6_m_per_s": 0.38, "states_of_both_spins_at_fermi_level_per_eV_per_atom": 0.49, "electron_phonon_coupling_lambda": 0.32, "transport_electron_phonon_coupling": 0.33, "phonon_energy_below_which_half_of_the_transport_coupling_lies_meV": 19, "phonon_energy_below_which_half_of_the_resistivity_at_77K_lies_meV": 16}, "ground_state": {"method": "r²SCAN", "program": "dft", "energy_above_hull_meV_per_atom": 8, "magnetic_order": "none"}, "notes_on_the_results": {"notes": ["In μΩ cm, the resistivity is 1207 times the transport coupling, λ_tr, over the square of the plasma energy in eV, times 0.93 for how fully 300 K excites the phonons, and times 0.98 for the rest: the current favours the states that scatter least, and the bands change within kT of the Fermi level. The rise with temperature and the value at 77 K are by Ziman's formula, which at 77 K lay 10 to 80% above the full Boltzmann equation in our tests.", "The wire is a square one along c, the best of three directions at right angles, whose walls scatter every electron diffusely. Wires in other directions may differ: in our two tests on cubic metals, they gave up to 7% more in NiAl, and about twice as much in ReO₃.", "The mean free path isn't scaled to the converged plasma energy, and its convergence with the mesh for the Fermi surface wasn't checked. With an eighth of the points on the mesh for the Fermi surface, the resistivity comes out 1% lower, and the wire's differs by 1%. The full mesh's density of states is within 3% of the converged one. The phonons' own mesh wasn't refined."]}, "run_times": {"this_property": ["r²SCAN single point, 2 runs (10 atoms): 9 s (63 k-points) and 20 s (504 k-points) on 4 vCPUs (AMD EPYC).", "r²SCAN relaxation (10 atoms, 245 k-points, 2 steps): 8 s on 16 vCPUs (AMD EPYC).", "r²SCAN DFPT electron–phonon coupling with its ground state, Boltzmann resistivity and Eliashberg equations (10 atoms, 6×6×6 k-mesh, 2×2×2 q-mesh, 16×16×16 fine k- and q-mesh): 26 min on 60 vCPUs (Intel Xeon).", "Together these used 26 vCPU-hours."]}}